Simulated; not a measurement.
{"material": "amorphous AlPO₄ on 4H-SiC", "family": "amorphous insulators on GaN and silicon carbide", "design": {"channel": "4H-SiC", "host": "P", "guest": "Al", "share": 0.5, "nitrogen": 0}, "what": "band alignment of amorphous AlPO₄ on 4H-SiC(0001)", "method": "The line-up is the mean of 10 stacks in r²SCAN, and the insulator's edges are the median of 6 vibrating cells in dielectric-dependent PBE0. All were quenched with the learned potential PET-MAD. The channel's edges are HSE06's, with spin–orbit coupling. The code is our DFT code, but for the channel's lattice and spin–orbit shift and the permittivity, which are VASP's. The interfaces are abrupt, with no interlayer. A stack has a gap if r²SCAN gives it over 0.3 eV at its one k-point. The others are averaged in, and the barriers are unsound if they are the majority. The optical permittivity is from r²SCAN in VASP.", "check_against_measurements": {"summary": "Barriers for holes were compared with 18 photoemission values from three groups, mostly of simple oxides on GaN. A change of insulator within one group's values was 0.63 eV off, against 1.03 eV for predicting no change, but among the metal oxides alone it was hardly better than predicting no change. Barriers for electrons failed the same check (1.6 eV off, no better than no change), and oxynitrides, the interface's own dipole and the other properties are unchecked.", "properties": {"barrier for holes": {"bar": "missed, with an error in a change of 0.63 eV, where 0.5 was allowed and predicting no change gives 1.03", "least_change_taken_as_resolved": "0.65 eV"}}, "failed": {"barrier for electrons": "an error in a change of 1.63 eV, against a bar of 0.50 and 1.60 for predicting no change"}}, "known_limit": "Against 12 measured cases on GaN and SiC, ten of this method's conduction edges were within about 0.8 eV, as often high as low. MgO's was about 3 eV too low, and that of an oxide of Al and Ti 1.5 eV too high. So a change in the barrier for electrons between insulators was no better than predicting none.", "caveats": ["By our own rule, a cell is partly crystallised if its cations' strongest Bragg peak is over half a perfect crystal's. Glassy ones have 0.15 to 0.4 of it, and some lie between.", "The hybrid's gaps of these glasses can miss those of real films by about 2 eV either way. Silica's is 9.9 eV against a measured 8.9 (Afanas'ev and Stesmans, 2000), and MgO's barriers on GaN are 2.3 eV for holes and 0.1 for electrons, against a measured 1.2 and 2.8 (Supardan and colleagues, 2019)."], "against_photoemission": "This very pair wasn't compared. In the check's Al₂O₃ on 4H-SiC, the insulator's conduction edge over the channel's valence edge is 0.82 eV below one group's measured value, and the barrier for holes is 0.71 eV above one group's measured value. In the check's Al₂Hf₂O₇ on 4H-SiC, the insulator's conduction edge over the channel's valence edge is 0.24 eV below one group's measured value, and the barrier for holes is 1.01 eV above one group's measured value. This design may miss by another amount.", "percent_of_stacks_with_a_gap": 60.0, "channel_gap_ev": 3.137, "values": {"electron_barrier_ev": 3.425, "hole_barrier_ev": 2.503, "insulator_gap_ev": 9.065, "density_g_cm3": 2.137, "optical_permittivity": 2.068}, "standard_errors_of_sampling": {"electron_barrier_ev": 0.271, "hole_barrier_ev": 0.297, "insulator_gap_ev": 0.162, "density_g_cm3": 0.036, "optical_permittivity": 0.029}, "partly_crystallised_but_counted_with_the_rest": {"stacks": "0 of 10", "cells_of_the_glass": "0 of 6"}, "definitions": "The barrier for holes is the channel's valence edge less the insulator's, and that for electrons is the insulator's conduction edge less the channel's. By our own rule, the glass's valence edge passes over one filled level for every 20 anions, which in oxides usually puts it 0.2 to 0.7 eV under the highest, and with nitrogen can put it further. Its conduction edge passes over up to as many empty levels that are spread over fewer than ten atoms.", "run_times": ["r²SCAN and HSE06 on the channel's crystal in our DFT code (8 atoms): 8 s on 16 vCPUs (Intel Xeon).", "melt, quench and vibrations of the glass with PET-MAD, 6 runs (114 atoms): 1,860 to 2,666 s each on 4 vCPUs (AMD EPYC, Intel Xeon).", "r²SCAN relaxation of the glass in our DFT code, 6 runs (114 atoms): 264 to 468 s each on 16 vCPUs (AMD EPYC, Intel Xeon).", "levels of the glass in our DFT code, once with HSE06 and twice with dielectric-dependent PBE0, 6 runs (114 atoms): 201 to 422 s each on 16 vCPUs (AMD EPYC).", "melt and quench of the insulator on the channel with PET-MAD, 10 runs (288 atoms): 722 to 8,036 s each on 16 vCPUs (AMD EPYC, Intel Xeon).", "r²SCAN relaxation of the stack in our DFT code, 10 runs (384 atoms): 205 to 614 s each on 16 vCPUs (AMD EPYC, Intel Xeon)."]}